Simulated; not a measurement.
{"material": "I4₁md NbP(001) on Fm-3m NdSe(100)", "family": "joints between two conductors", "design": {"substrate": "NdSe", "film": "NbP", "fit": 1}, "method": "One abrupt interface between two stoichiometric slabs in vacuum, at 0 K, with the film strained to the substrate. Indices are on the axes of each space group's standard setting. Each crystal was relaxed beforehand in r²SCAN+rVV10 in VASP. The learned potential PET-MAD ranked its faces and endings, and with D3 chose the arrangement, and but for magnetic metals and some other magnets set the film's thinning and inner displacements and each slab's far face, which DFT holds as they are. On earlier builds of our DFT code (PAW, 480 eV, dipole correction), r²SCAN+rVV10 first relaxed up to 6 Å on each side of the interface, and the same atoms of each slab alone, for up to three pairs of endings. The reported pair is the one that then had the highest work of separation less the cost of its two cuts, which is the potential's less what the bare slabs gain in DFT. The (001) of NbP is cut with its metal outermost. Wherever its bare slab's outer plane isn't yet wholly of P, the method starts that slab again with its outer bilayer slid and turned over, so that each Nb lies over an atom of P in the next bilayer, and each P over one of Nb. The film is then joined to the substrate again. PET-MAD, with D3, tries 48 placings of the two relaxed slabs as rigid bodies, and r²SCAN+rVV10 relaxes the best. That cell ends 0.79 J/m² below the first, so it's reported, and its positions from the learned potential are that placing's. In the reported joined cell, NbP's outer plane is wholly of P. The other bare slab is the search's own, and may not be its lowest.", "check_against_measurements": {"summary": "The works were compared with published values for 30 pairs. The 6 pairs of solid elements, whose values rest on estimated surface energies, were 0.27 J/m² off (root mean square), but the 24 of a metal on a carbide, nitride or boride, mostly measured as liquid drops and then raised by 28% (the median by which the solid metals' calculated surface energies exceed their liquids' measured surface tensions), were 1.3 J/m² too high on average, and their differences hardly beat predicting none (1.15 against 1.26 J/m²). The work functions of 41 faces, nearly all of elements, were 0.31 eV off, and 0.11 eV too low on average. Works between other compounds, and the distance, are unchecked. About a fifth of the library was added after this comparison: most of its magnets, ordered alloys and semimetals, every crystal of over 24 atoms, and those with Pr, Nd or a noble gas.", "properties": {"work of separation": {"bar": "missed, with an error in a change of 1.18 J/m², against a bar of 0.45 and 1.44 for predicting no change", "least_change_taken_as_resolved": "1.45 J/m²"}, "contact potential": {"bar": "missed, with an error in a change of 0.41 eV, against a bar of 0.30 and 0.82 for predicting no change", "least_change_taken_as_resolved": "0.45 eV"}}}, "warnings": ["Nothing tests how far the two crystals would react in time, or whether this interface could be grown. Other faces, endings or oxygen contents can give very different values."], "caution": "Some of these results are doubtful; see the notes after them.", "substrate": {"formula": "NdSe", "space_group": "Fm-3m", "lattice_lengths_A": [5.956, 5.956, 5.956], "face": "(100)", "cells_in_the_ending": 1, "outer_planes_before_relaxing": "NdSe, NdSe at 3.0 Å", "on_the_relaxed_bare_face": "each element's outermost atom lies at a depth of 0.0 Å for Se and 0.4 Å for Nd", "bare_work_function_eV": 2.51}, "film": {"formula": "NbP", "space_group": "I4_1md", "lattice_lengths_A": [3.334, 3.334, 11.399], "face": "(001)", "cells_in_the_ending": 1, "outer_planes_before_relaxing": "Nb, P at 0.9 Å, Nb at 2.8 Å", "on_the_relaxed_bare_face": "each element's outermost atom lies at a depth of 0.0 Å for P and 0.9 Å for Nb", "note": "The lattice lengths are the unstrained crystal's, and the bare levels the strained film's.", "bare_work_function_eV": 4.58}, "fit": "8 cells of NbP(001) on 5 of NdSe(100), with [110] along [01-3], in 88.7 Å² and 120 atoms; the film is strained by −0.1% and −0.1% in the plane and +0.2% along its normal", "values": {"work_of_separation_J_per_m2": 1.56, "shortest_distance_across_A": 2.77, "contact_potential_eV": 2.06}, "standard_errors": {}, "definitions": {"work_of_separation_J_per_m2": "The energy to part the interface into two relaxed slabs, with the film still strained.", "shortest_distance_across_A": "The shortest distance between an atom of the substrate and one of the film.", "contact_potential_eV": "The film's work function less the substrate's, on the bare faces that join."}, "search": ["the learned potential PET-MAD, with D3's dispersion, relaxed 32 placings, and has a work of separation of 2.12 J/m² for the first joined cell, against its own bare slabs", "NdSe ends, before relaxing and in one cell of its face, in NdSe, NdSe at 3.0 Å", "NbP ends, before relaxing and in one cell of its face, in Nb, P at 0.9 Å, Nb at 2.8 Å", "the potential has no spin, and was given La in place of Nd"], "other_endings": [], "bonding": "shortest distance across 2.77 Å (P–Nd, the film's atom first); contacts within 1.17 times their covalent radii and 0.7 Å of both atoms' shortest: P–Nd 10.1 per nm² at 2.77–3.09 Å, Nb–Nd 4.5 per nm² at 3.42–3.49 Å", "structure": {"cell_A": [[4.212, 8.423, 0.0], [-8.423, 4.212, 0.0], [0.0, 0.0, 38.4]], "symbols": "Nd Se Nd Se Nd Se Nd Se Nd Se Nd Se Nd Se Nd Se Nd Se Nd Se Nd Se Nd Se Nd Se Nd Se Nd Se Nd Se Nd Se Nd Se Nd Se Nd Se P Nb P Nb P Nb P Nb P Nb P Nb P Nb P Nb P Nb P Nb P Nb P Nb P Nb P Nb P Nb P Nb P Nb P Nb P Nb P Nb P Nb P Nb P Nb P Nb P Nb P Nb P Nb P Nb P Nb P Nb P Nb P Nb P Nb P Nb P Nb P Nb P Nb P Nb P Nb P Nb", "substrate_atoms": 40, "positions_from_the_learned_potential_A": [[-2.11, 6.32, 7.37], [-4.21, 4.22, 7.06], [-4.21, 4.21, 10.25], [-2.11, 6.32, 10.29], [-2.11, 6.32, 13.34], [-4.21, 4.21, 13.18], [-4.21, 4.21, 16.04], [-2.11, 6.32, 16.4], [-2.11, 10.54, 7.37], [-4.21, 8.43, 7.06], [-4.21, 8.43, 10.25], [-2.11, 10.53, 10.29], [-2.11, 10.53, 13.34], [-4.21, 8.42, 13.18], [-4.21, 8.42, 16.04], [-2.11, 10.53, 16.4], [-6.32, 6.32, 7.37], [-0.0, 0.01, 7.06], [-0.0, 0.0, 10.25], [-6.32, 6.32, 10.29], [-6.32, 6.32, 13.34], [-0.0, 0.0, 13.18], [4.21, 8.42, 16.04], [-6.32, 6.32, 16.4], [2.1, 6.32, 7.37], [-0.0, 4.22, 7.06], [-0.0, 4.21, 10.25], [2.11, 6.32, 10.29], [2.11, 6.32, 13.34], [-0.0, 4.21, 13.18], [-0.0, 4.21, 16.04], [2.1, 6.32, 16.4], [-2.11, 2.11, 7.37], [-0.0, 8.43, 7.06], [-0.0, 8.43, 10.25], [-2.11, 2.11, 10.29], [-2.11, 2.11, 13.34], [-0.0, 8.42, 13.18], [-0.0, 8.42, 16.04], [-2.11, 2.11, 16.4], [-0.35, 7.85, 31.34], [1.76, 6.79, 30.46], [-0.88, 9.43, 28.52], [1.23, 8.37, 27.55], [-2.46, 8.9, 25.66], [-0.36, 7.85, 24.72], [-1.94, 7.32, 22.83], [0.17, 6.27, 21.94], [-0.88, 9.43, 19.23], [-2.99, 10.48, 20.11], [-2.45, 3.63, 31.34], [-0.35, 2.58, 30.46], [-2.98, 5.21, 28.52], [-0.88, 4.16, 27.55], [-4.57, 4.69, 25.66], [-2.46, 3.64, 24.72], [-4.04, 3.11, 22.83], [-1.94, 2.06, 21.94], [3.33, 7.32, 19.23], [2.28, 5.21, 20.11], [0.7, 4.69, 31.34], [-5.61, 7.85, 30.46], [0.18, 6.27, 28.52], [2.28, 5.22, 27.55], [-1.41, 5.74, 25.66], [0.7, 4.69, 24.72], [-0.88, 4.16, 22.83], [1.22, 3.11, 21.94], [-6.15, 4.16, 19.23], [0.17, 1.0, 20.11], [-4.56, 9.95, 31.34], [-2.45, 8.9, 30.46], [3.33, 7.32, 28.52], [-2.98, 10.48, 27.55], [1.75, 6.8, 25.66], [-4.57, 9.95, 24.72], [2.28, 5.22, 22.83], [-4.04, 8.37, 21.94], [0.17, 6.27, 19.23], [-5.09, 6.27, 20.11], [2.81, 8.9, 31.34], [-3.51, 12.06, 30.46], [-1.93, 2.06, 28.52], [0.18, 1.0, 27.55], [0.7, 9.95, 25.66], [2.8, 8.9, 24.72], [1.22, 8.37, 22.83], [3.33, 7.32, 21.94], [-2.99, 5.21, 19.23], [-1.93, 7.32, 20.1], [-6.67, 5.74, 31.34], [-4.56, 4.69, 30.46], [1.23, 3.11, 28.52], [-5.09, 6.27, 27.55], [-0.36, 2.58, 25.66], [-6.67, 5.74, 24.72], [0.17, 1.0, 22.83], [-6.15, 4.16, 21.94], [-4.04, 8.37, 19.23], [1.22, 8.37, 20.11], [-3.51, 6.79, 31.34], [-1.4, 5.74, 30.46], [-4.04, 8.37, 28.52], [-1.93, 7.32, 27.55], [-5.62, 7.85, 25.66], [-3.52, 6.79, 24.72], [-5.09, 6.27, 22.83], [-2.99, 5.22, 21.94], [-1.93, 2.06, 19.23], [-4.04, 3.11, 20.11], [-1.4, 11.0, 31.34], [0.71, 9.95, 30.46], [-6.14, 4.16, 28.52], [-4.04, 3.11, 27.55], [-3.51, 12.06, 25.66], [-1.41, 11.01, 24.72], [-2.99, 10.48, 22.83], [-0.88, 9.43, 21.94], [1.22, 3.11, 19.23], [-0.88, 4.16, 20.11]], "relaxed_positions_A": [[-2.11, 6.32, 7.37], [-4.21, 4.22, 7.06], [-4.21, 4.21, 10.25], [-2.11, 6.32, 10.29], [-2.08, 6.31, 13.22], [-4.19, 4.21, 13.33], [-4.23, 4.24, 16.85], [-2.09, 6.3, 16.09], [-2.11, 10.54, 7.37], [-4.21, 8.43, 7.06], [-4.21, 8.43, 10.25], [-2.11, 10.53, 10.29], [-2.08, 10.53, 13.22], [-4.19, 8.42, 13.3], [-4.2, 8.41, 16.53], [-2.06, 10.48, 16.1], [-6.32, 6.32, 7.37], [-0.0, 0.01, 7.06], [-0.0, 0.0, 10.25], [-6.32, 6.32, 10.29], [-6.31, 6.31, 13.21], [0.02, -0.01, 13.32], [4.3, 8.4, 16.85], [-6.3, 6.33, 16.08], [2.1, 6.32, 7.37], [-0.0, 4.22, 7.06], [-0.0, 4.21, 10.25], [2.11, 6.32, 10.29], [2.12, 6.32, 13.21], [0.02, 4.21, 13.32], [0.08, 4.25, 16.85], [2.17, 6.33, 16.08], [-2.11, 2.11, 7.37], [-0.0, 8.43, 7.06], [-0.0, 8.43, 10.25], [-2.11, 2.11, 10.29], [-2.09, 2.1, 13.24], [0.02, 8.42, 13.33], [0.02, 8.35, 16.83], [-2.07, 2.1, 16.11], [-0.38, 7.85, 31.35], [1.72, 6.8, 30.46], [-0.91, 9.43, 28.53], [1.19, 8.38, 27.56], [-2.5, 8.91, 25.67], [-0.39, 7.86, 24.72], [-1.97, 7.32, 22.82], [0.13, 6.28, 21.91], [-0.93, 9.45, 19.25], [-3.03, 10.51, 20.12], [-2.49, 3.64, 31.35], [-0.38, 2.59, 30.46], [-3.02, 5.22, 28.53], [-0.91, 4.17, 27.56], [-4.6, 4.7, 25.67], [-2.5, 3.64, 24.72], [-4.08, 3.11, 22.83], [-1.97, 2.07, 21.99], [3.28, 7.31, 19.23], [2.22, 5.21, 20.11], [0.67, 4.7, 31.35], [-5.65, 7.85, 30.46], [0.14, 6.28, 28.53], [2.25, 5.22, 27.56], [-1.44, 5.75, 25.67], [0.66, 4.7, 24.72], [-0.92, 4.18, 22.83], [1.18, 3.13, 21.95], [-6.19, 4.18, 19.08], [0.13, 1.05, 20.12], [-4.6, 9.96, 31.35], [-2.49, 8.91, 30.46], [3.3, 7.33, 28.53], [-3.02, 10.49, 27.56], [1.71, 6.8, 25.67], [-4.6, 9.96, 24.72], [2.24, 5.23, 22.82], [-4.08, 8.38, 21.96], [0.13, 6.28, 19.08], [-5.12, 6.26, 20.11], [2.77, 8.91, 31.35], [-3.54, 12.07, 30.46], [-1.97, 2.06, 28.53], [0.14, 1.01, 27.56], [0.66, 9.96, 25.67], [2.77, 8.91, 24.72], [1.19, 8.38, 22.82], [3.3, 7.33, 21.94], [-3.02, 5.22, 19.23], [-1.96, 7.34, 20.12], [-6.7, 5.75, 31.35], [-4.59, 4.7, 30.46], [1.19, 3.12, 28.53], [-5.12, 6.28, 27.56], [-0.39, 2.59, 25.67], [-6.71, 5.75, 24.72], [0.14, 1.02, 22.83], [-6.18, 4.17, 21.91], [-4.07, 8.38, 19.3], [1.22, 8.38, 20.1], [-3.54, 6.8, 31.35], [-1.43, 5.75, 30.46], [-4.07, 8.38, 28.53], [-1.97, 7.33, 27.56], [-5.66, 7.86, 25.67], [-3.55, 6.8, 24.72], [-5.14, 6.28, 22.82], [-3.03, 5.22, 21.94], [-1.97, 2.07, 19.29], [-4.08, 3.09, 20.12], [-1.44, 11.01, 31.35], [0.67, 9.96, 30.46], [-6.18, 4.17, 28.53], [-4.07, 3.12, 27.56], [-3.55, 12.07, 25.67], [-1.44, 11.01, 24.72], [-3.02, 10.49, 22.82], [-0.92, 9.42, 21.95], [1.19, 3.11, 19.23], [-0.95, 4.18, 20.12]], "largest_force_eV_per_A": 0.051}, "notes_on_the_results": {"warnings": ["The joined cell has rearranged, moving an atom of Nb in NbP by 2.0 Å, and another search could end elsewhere.", "Alone, the slab of NbP has rearranged, moving an atom of Nb by 2.0 Å, much as in the joined cell. Its bare levels are that slab's, and the work is measured against it.", "The 4f electrons of Nd are held in the core, as for a trivalent atom. The earlier builds, which ran the first relaxations and any first HSE06 run, had pslibrary's PAW files with an added f projector that was set by agreement with VASP.", "The new slab is one more start, and not a search of the face's reconstructions, and the second joined cell is one more placing. A lower joined cell would have a higher work, and could have another line-up and dipole. The comparison with measurements had each search's own bare slabs and joined cell, so it doesn't test a work that is found this way."]}, "run_times": ["structure search with the learned potential PET-MAD and D3 (120 atoms): 134 s on 16 vCPUs (AMD EPYC).", "r²SCAN+rVV10 relaxation of a slab in our DFT code, 3 runs (40 to 120 atoms): 29 to 224 s each on 16 vCPUs (AMD EPYC).", "r²SCAN+rVV10 single point of a slab in our DFT code, 3 runs (40 to 120 atoms): 39 to 267 s each on 16 vCPUs (AMD EPYC).", "r²SCAN+rVV10 single point of a slab in our DFT code, 4 runs (80 to 120 atoms): 79 to 257 s each on 16 vCPUs (AMD EPYC, Intel Xeon).", "r²SCAN+rVV10 single point of a slab in our DFT code (40 atoms): 141 s on 8 vCPUs (Intel Xeon).", "r²SCAN+rVV10 relaxation of a slab in our DFT code (80 atoms): 106 s on 8 vCPUs (AMD EPYC).", "search of a film's placings with the learned potential PET-MAD and D3 (120 atoms): 36 s on 16 vCPUs (Intel Xeon).", "r²SCAN+rVV10 relaxation of a slab in our DFT code (120 atoms): 533 s on 16 vCPUs (Intel Xeon)."]}